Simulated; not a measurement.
{"material": "amorphous SiO₂/largely crystalline HfO₂ with an oxide layer of 75% Be and 25% In", "family": "dipole layers between amorphous silica and largely crystalline hafnia", "design": {"dopant": "In", "codopant": "Be", "share": 75}, "added_cations_1e14_per_cm2": {"Be": 5.44, "In": 1.81}, "method": "Learned potentials made this structure. NEP89 quenched the two films, and PET-MAD relaxed them, and then, with every mass set to 25 u, melted the middle of the stack at 5000 K, held it at 3200 K for 4.5 ps, cooled it to 1400 K in 9 ps and then to 100 K, and relaxed it. r²SCAN at 500 eV (PAW, Γ point, dipole correction) then relaxed it for up to 12 steps, towards 0.12 eV/Å. Atoms tagged 0 stayed where the potentials put them, and those tagged 2 moved as one body. The undoped stacks' and crystalline oxides' values were calculated beforehand in the DFT code, with the same PAW files. A threshold shift is the vacuum step of a blank, which is the same stack with a layer of HfO₂, less this stack's.", "check_against_measurements": "This method missed its check: for six elements, differences between mean shifts were 0.32 V off, where 0.25 was allowed and predicting no change gives 0.44. That supports a large change's direction, and not its size. The other quantities are unchecked. No measured shift was compared for Be. No measured shift was compared for In.", "limits": "There is no silicon channel, gate metal or fixed charge, and the layer was put at the interface by hand. The potentials have no explicit long-range electrostatics. PET-MAD's energies favour large dipoles more than r²SCAN's do, so it probably exaggerates differences between layers. The slab's free faces can set its gap. The melt's height is fixed by an assumed volume for each oxide, which the added thickness mostly repeats.", "note": "This is one small glass. Its step scatters from glass to glass by 0.6 to 1.2 V, depending on the layer, so only the mean of many is a prediction. A state's shares are as the DFT code divides it among the atoms, and another division would give other shares.", "zero_of_the_shifts": "The blank only adds HfO₂ to HfO₂, which should shift nothing, yet its vacuum step lies 0.26 ± 0.05 V from that of the stack with no layer, for an unknown cause. So the zero of these shifts is unsure by about that much, and those from the blank were mostly more negative than the measured ones.", "threshold_shift_of_all_cells_V": {"mean": 0.143, "standard_error": 0.076, "cells": 128, "mean_from_the_stack_with_no_layer": 0.407}, "r2SCAN": {"vacuum_step_hafnia_less_silica_eV": -2.681, "slab_gap_eV": 3.506, "highest_filled_state_shares": {"O": 0.94, "Si": 0.02, "Hf": 0.0, "In": 0.01, "Be": 0.02}, "lowest_empty_state_shares": {"O": 0.43, "Si": 0.0, "Hf": 0.41, "In": 0.15, "Be": 0.0}, "threshold_shift_V": 0.678, "largest_force_left_eV_per_angstrom": 0.105, "dopants": {"Be": {"effective_coordination_number": 3.24, "oxygen_bond_angstrom": 1.593, "share_of_its_oxygens_on_Si": 0.62, "share_of_its_oxygens_on_Hf": 0.62}, "In": {"effective_coordination_number": 4.32, "oxygen_bond_angstrom": 2.104, "share_of_its_oxygens_on_Si": 0.44, "share_of_its_oxygens_on_Hf": 0.78}}, "Si_O_Si_bridges": 36, "oxygens_on_one_Si": 24, "O_O_bonds": 0}, "structure_from_the_learned_potentials": {"cell_angstrom": [10.5, 10.5, 29.0], "elements": "O O Si O Si Si Si O O O O Si O O O O O O O Si O Si O Si O Si Si O O Si O Si O O O O O Si O O Si O Si Si O O Si O O O O Si Si O O O Si O Si O O O O O O O O Si O Si Si O Hf O O Hf O Hf O O Hf O Hf O O O O O Hf Hf O O Hf O O O O Hf O O Hf O O O O O O O Hf Hf O O O O Hf O Hf O Hf Hf O O Hf Hf Hf O O Hf O O Hf O Hf O O O O Hf O Hf O O O O O In O O Be O Be Be O Be O In O Be O O Be", "tags": "01110001101101101001010101101101101111000100010111111011000110001001110122111111122221211221121121211211112212212122222112221121222221112211212111111111111111111", "positions_angstrom": [[1.367, 3.552, 9.386], [3.166, 5.103, 10.537], [6.827, 4.959, 9.949], [3.139, 2.462, 11.022], [2.68, 0.043, 7.591], [1.785, 3.06, 7.89], [7.221, 2.867, 6.275], [3.436, 7.858, 17.547], [8.813, 8.329, 10.859], [1.906, 1.447, 7.823], [6.284, 8.51, 11.546], [4.049, 7.559, 16.122], [5.672, 4.278, 8.978], [9.646, 6.887, 13.306], [1.791, 7.291, 13.479], [3.459, 10.0, 8.937], [6.088, 3.56, 15.246], [0.466, 3.497, 6.964], [2.461, 7.602, 8.916], [8.298, 6.167, 13.858], [6.526, 1.433, 5.873], [9.222, 9.967, 15.342], [8.234, 2.994, 7.627], [7.542, 9.332, 10.904], [9.153, 5.465, 6.897], [5.831, 7.052, 12.174], [7.11, 3.583, 16.503], [6.089, 9.77, 7.107], [0.814, 6.213, 16.02], [3.935, 1.634, 12.178], [8.081, 5.749, 9.215], [10.418, 8.466, 10.979], [7.354, 2.171, 12.921], [5.876, 3.805, 6.488], [9.466, 0.242, 16.743], [8.398, 6.27, 15.455], [9.654, 2.616, 12.412], [2.241, 3.781, 10.752], [10.291, 7.312, 8.21], [7.688, 7.738, 7.685], [4.943, 3.433, 7.798], [7.759, 9.216, 15.337], [8.811, 6.591, 8.018], [9.366, 3.856, 6.744], [3.839, 0.305, 6.443], [3.562, 8.254, 11.021], [5.399, 0.698, 6.84], [1.341, 4.216, 12.025], [2.913, 0.616, 12.895], [5.666, 7.508, 15.956], [0.218, 9.124, 12.463], [0.295, 7.965, 13.619], [8.205, 3.418, 12.312], [5.242, 8.067, 8.897], [7.583, 3.833, 10.879], [6.042, 9.614, 17.39], [3.756, 8.474, 9.469], [8.5, 3.417, 5.355], [6.584, 8.789, 8.275], [3.466, 3.479, 15.639], [0.671, 7.042, 10.98], [1.533, 9.385, 7.294], [3.312, 3.668, 7.588], [7.314, 9.8, 9.324], [4.453, 2.708, 13.334], [0.505, 9.265, 9.687], [5.182, 1.82, 8.03], [6.818, 8.501, 16.459], [8.35, 4.659, 13.308], [4.701, 2.786, 14.907], [1.046, 8.33, 8.473], [7.879, 0.145, 11.818], [8.446, 9.644, 22.111], [4.948, 0.58, 23.638], [6.922, 6.815, 13.35], [3.182, 8.447, 19.384], [3.429, 6.24, 15.407], [9.714, 6.882, 16.795], [8.521, 9.626, 19.994], [8.308, 4.213, 19.974], [10.404, 2.196, 15.755], [10.193, 5.512, 21.829], [1.441, 4.393, 22.115], [3.196, 0.256, 21.826], [3.194, 5.503, 21.82], [3.89, 2.367, 18.718], [10.196, 0.261, 21.818], [4.846, 9.376, 20.102], [2.525, 6.644, 11.522], [6.696, 6.979, 23.211], [1.444, 0.578, 23.639], [0.716, 3.508, 14.544], [2.079, 4.696, 16.247], [1.441, 3.02, 23.589], [6.378, 2.525, 17.575], [4.693, 1.241, 15.62], [4.941, 3.022, 23.593], [10.224, 3.521, 19.093], [3.193, 2.978, 21.633], [8.861, 1.926, 19.068], [7.027, 2.47, 19.558], [8.443, 5.832, 23.645], [1.632, 9.718, 20.014], [0.855, 1.644, 19.203], [1.33, 4.322, 20.016], [5.512, 7.127, 19.223], [10.194, 8.235, 21.632], [6.695, 8.233, 21.628], [6.838, 5.697, 19.211], [10.195, 6.982, 23.217], [4.945, 5.83, 23.634], [1.774, 6.888, 19.658], [10.196, 2.985, 21.631], [0.62, 3.476, 17.249], [3.196, 6.977, 23.208], [3.195, 8.229, 21.624], [10.196, 1.728, 23.213], [6.697, 0.26, 21.821], [6.696, 1.726, 23.216], [2.64, 1.17, 19.738], [7.065, 4.923, 17.423], [8.446, 0.578, 23.639], [1.445, 9.643, 22.11], [3.195, 1.726, 23.217], [6.728, 8.784, 19.415], [5.376, 4.241, 19.747], [8.444, 8.274, 23.584], [10.178, 7.232, 19.772], [4.944, 8.271, 23.582], [8.447, 3.02, 23.586], [4.944, 4.389, 22.114], [6.696, 5.508, 21.823], [8.445, 4.395, 22.116], [10.302, 8.378, 18.191], [7.725, 7.838, 17.626], [3.042, 4.885, 18.129], [1.447, 8.272, 23.583], [4.946, 9.643, 22.11], [6.259, 0.711, 19.307], [5.042, 0.888, 17.655], [1.447, 5.831, 23.64], [9.951, 5.67, 18.425], [6.69, 2.981, 21.635], [8.176, 7.002, 19.971], [10.314, 8.704, 15.063], [2.904, 0.133, 14.825], [8.574, 3.067, 16.165], [6.048, 5.959, 10.98], [3.285, 7.241, 14.07], [3.352, 10.447, 18.323], [6.636, 1.12, 12.033], [4.114, 3.912, 18.791], [1.401, 0.917, 15.852], [2.111, 5.438, 19.253], [9.352, 0.682, 14.275], [9.961, 0.031, 18.772], [3.551, 8.652, 14.98], [0.452, 3.465, 13.004], [4.33, 6.832, 12.868], [5.252, 0.943, 11.588], [8.756, 1.204, 12.897]]}, "structure_after_r2SCAN": {"cell_angstrom": [10.5, 10.5, 29.0], "elements": "O O Si O Si Si Si O O O O Si O O O O O O O Si O Si O Si O Si Si O O Si O Si O O O O O Si O O Si O Si Si O O Si O O O O Si Si O O O Si O Si O O O O O O O O Si O Si Si O Hf O O Hf O Hf O O Hf O Hf O O O O O Hf Hf O O Hf O O O O Hf O O Hf O O O O O O O Hf Hf O O O O Hf O Hf O Hf Hf O O Hf Hf Hf O O Hf O O Hf O Hf O O O O Hf O Hf O O O O O In O O Be O Be Be O Be O In O Be O O Be", "tags": "01110001101101101001010101101101101111000100010111111011000110001001110122111111122221211221121121211211112212212122222112221121222221112211212111111111111111111", "positions_angstrom": [[1.367, 3.552, 9.386], [3.207, 5.107, 10.456], [6.846, 4.936, 9.937], [3.2, 2.477, 11.006], [2.68, 0.043, 7.591], [1.785, 3.06, 7.89], [7.221, 2.867, 6.275], [3.572, 7.754, 17.497], [8.826, 8.296, 10.845], [1.906, 1.447, 7.823], [6.307, 8.507, 11.542], [4.17, 7.476, 16.062], [5.672, 4.278, 8.978], [9.716, 6.832, 13.273], [1.853, 7.276, 13.456], [3.459, 10.0, 8.937], [6.185, 3.528, 15.227], [0.466, 3.497, 6.964], [2.461, 7.602, 8.916], [8.354, 6.147, 13.83], [6.526, 1.433, 5.873], [9.302, 9.922, 15.284], [8.234, 2.994, 7.627], [7.568, 9.315, 10.887], [9.153, 5.465, 6.897], [5.887, 7.035, 12.158], [7.243, 3.512, 16.452], [6.089, 9.77, 7.107], [0.897, 6.097, 15.918], [4.036, 1.617, 12.107], [8.081, 5.749, 9.215], [10.429, 8.442, 10.964], [7.437, 2.146, 12.894], [5.876, 3.805, 6.488], [9.562, 0.186, 16.686], [8.474, 6.254, 15.427], [9.732, 2.628, 12.38], [2.296, 3.786, 10.713], [10.291, 7.312, 8.21], [7.688, 7.738, 7.685], [4.943, 3.433, 7.798], [7.833, 9.187, 15.274], [8.811, 6.591, 8.018], [9.366, 3.856, 6.744], [3.839, 0.305, 6.443], [3.558, 8.265, 11.022], [5.399, 0.698, 6.84], [1.421, 4.249, 11.999], [3.056, 0.552, 12.818], [5.788, 7.419, 15.916], [0.238, 9.092, 12.451], [0.353, 7.92, 13.584], [8.267, 3.408, 12.28], [5.242, 8.067, 8.897], [7.618, 3.807, 10.855], [6.158, 9.521, 17.352], [3.756, 8.474, 9.469], [8.5, 3.417, 5.355], [6.584, 8.789, 8.275], [3.572, 3.381, 15.601], [0.698, 7.027, 10.965], [1.533, 9.385, 7.294], [3.312, 3.668, 7.588], [7.314, 9.8, 9.324], [4.568, 2.658, 13.294], [0.505, 9.265, 9.687], [5.182, 1.82, 8.03], [6.935, 8.425, 16.4], [8.376, 4.634, 13.297], [4.824, 2.718, 14.866], [1.046, 8.33, 8.473], [7.951, 0.126, 11.788], [8.635, 9.541, 22.072], [5.137, 0.477, 23.599], [6.992, 6.826, 13.33], [3.387, 8.34, 19.339], [3.516, 6.172, 15.348], [9.851, 6.811, 16.735], [8.707, 9.544, 19.951], [8.487, 4.133, 19.945], [10.53, 2.129, 15.667], [10.382, 5.409, 21.79], [1.63, 4.29, 22.076], [3.385, 0.153, 21.787], [3.383, 5.401, 21.781], [4.056, 2.277, 18.679], [10.385, 0.158, 21.779], [5.032, 9.299, 20.065], [2.56, 6.62, 11.48], [6.884, 6.877, 23.172], [1.632, 0.475, 23.6], [0.851, 3.457, 14.488], [2.201, 4.613, 16.189], [1.63, 2.917, 23.55], [6.533, 2.438, 17.521], [4.842, 1.174, 15.573], [5.129, 2.919, 23.554], [10.398, 3.446, 19.042], [3.382, 2.875, 21.594], [9.027, 1.86, 18.99], [7.192, 2.388, 19.498], [8.632, 5.729, 23.606], [1.824, 9.612, 19.982], [1.022, 1.545, 19.174], [1.51, 4.224, 19.976], [5.675, 7.044, 19.197], [10.383, 8.132, 21.593], [6.883, 8.13, 21.589], [7.004, 5.61, 19.199], [10.384, 6.879, 23.178], [5.134, 5.728, 23.595], [1.952, 6.794, 19.634], [10.385, 2.882, 21.592], [0.75, 3.367, 17.196], [3.385, 6.874, 23.168], [3.384, 8.126, 21.585], [10.385, 1.625, 23.174], [6.885, 0.158, 21.782], [6.885, 1.623, 23.177], [2.808, 1.068, 19.695], [7.251, 4.828, 17.413], [8.635, 0.476, 23.6], [1.634, 9.54, 22.071], [3.384, 1.624, 23.178], [6.912, 8.697, 19.356], [5.539, 4.14, 19.709], [8.633, 8.171, 23.545], [10.363, 7.17, 19.713], [5.133, 8.169, 23.543], [8.636, 2.917, 23.547], [5.133, 4.286, 22.075], [6.885, 5.405, 21.784], [8.634, 4.292, 22.077], [10.475, 8.302, 18.128], [7.879, 7.803, 17.563], [3.194, 4.788, 18.087], [1.636, 8.169, 23.544], [5.135, 9.54, 22.071], [6.425, 0.638, 19.263], [5.2, 0.802, 17.602], [1.636, 5.728, 23.601], [10.144, 5.599, 18.391], [6.879, 2.879, 21.596], [8.35, 6.933, 19.896], [10.382, 8.642, 15.042], [3.044, 0.067, 14.746], [8.693, 3.002, 16.058], [6.092, 5.936, 10.98], [3.353, 7.205, 14.015], [3.526, 10.351, 18.29], [6.727, 1.126, 11.965], [4.268, 3.821, 18.743], [1.509, 0.829, 15.75], [2.279, 5.347, 19.214], [9.439, 0.634, 14.218], [10.115, -0.041, 18.689], [3.674, 8.581, 14.935], [0.525, 3.472, 12.955], [4.385, 6.8, 12.829], [5.356, 0.977, 11.474], [8.827, 1.182, 12.857]]}, "run_times": ["melt and quench of 2 cells with the learned potential PET-MAD, 64 runs (161 atoms): 4,097 to 6,039 s each on 4 vCPUs (AMD EPYC).", "r²SCAN relaxation, 128 runs (161 atoms): 120 to 942 s each on 16 vCPUs (AMD EPYC, Intel Xeon).", "HSE06 single point, 4 runs (161 atoms): 430 to 622 s each on 16 vCPUs (AMD EPYC)."]}